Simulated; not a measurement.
{"formula": "KReOBr4", "space_group": "C2/m", "property": "altermagnetism and spin splitting", "method": {"name": "r²SCAN+rVV10", "program": "dft", "known_error": "Its classing of a given order agreed with a second analysis for all 137 antiferromagnets in our tests, so it is as sure as the calculated order and structure."}, "notes": ["These values belong to the calculated collinear order, which may well not be the real one, and another order would have others.", "The values leave out spin–orbit coupling.", "The remaining notes are on the crystal's structure and ground state.", "Without a U, r²SCAN+rVV10 can turn an insulating oxide or halide with moments into a metal.", "The magnetic orders were compared without spin–orbit coupling, which is strong on Re, and can change which is lowest.", "r²SCAN+rVV10 can give a metal moments that are too large, or that the real one lacks, and can choose the wrong order."], "structure": {"cell": {"a": 13.196, "b": 3.758, "c": 7.596, "beta": 107.45}, "sites": [["K", "2a", 0, 0, 0], ["Re", "2d", 0, 0.5, 0.5], ["O", "2c", 0, 0, 0.5], ["Br", "4i", 0.3555, 0, 0.1954], ["Br", "4i", 0.3609, 0, 0.6629]], "relaxed_in": "r²SCAN+rVV10", "starting_structure": "a calculated one, made by putting other elements into a structure from the Materials Project or the Crystallography Open Database and relaxing it with the learned potential PET-OMat"}, "values": {"is_altermagnet": false, "largest_spin_moment_within_a_sphere_μB": 0.78}, "ground_state": {"method": "r²SCAN+rVV10", "program": "dft", "energy_above_hull_meV_per_atom": 18, "magnetic_order": "antiferromagnetic"}, "notes_on_the_results": {"notes": ["In the calculated order, spins are parallel out to 3.76 Å, and opposed in all of the Re–Re pairs at 6.86 Å and in none at 7.52 Å. The real crystal's pattern can be another.", "It isn't an altermagnet, since a translation takes one spin's atoms to the other's, which makes the two spins' bands the same at every k-point. None of the orders that were searched is one."]}}